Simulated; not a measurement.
{"formula": "Bi2S3", "space_group": "Pnma", "property": "point defect", "of": {"defect": "Cl on S's site", "site": ["S", "4c", 0.2141, 0.25, 0.3067]}, "method": {"name": "r²SCAN+rVV10 supercell at one k-point, searched from several starting structures in PBEsol, corrected for its size, and set against HSE06's band edges", "program": "VASP 6.6.1, with our DFT code for the band edges and the permittivity, and pydefect 0.10.1 for the correction", "known_error": "Twenty donors' levels were 0.15 eV from measured ones on average, but the seven deeper than 0.1 eV were 0.4 off and the worst 1.4; formation energies were 0.5 eV off for Schottky and Frenkel pairs, nearly all in halides, and a like calculation of neutral oxygen vacancies was 0.8 eV off."}, "notes": ["The remaining notes are on the crystal's structure and ground state.", "Without spin–orbit coupling, the gap in r²SCAN+rVV10 of a compound of Pb, Bi or Po can be far wider than the real one, as it is in PbTe and Bi₂Te₃.", "With spin–orbit coupling a gap in r²SCAN+rVV10 is usually too narrow, so it needn't be nearer the real one than the gap without."], "caution": "Some of these results are doubtful; see the notes after them.", "values": {"host_band_gap_eV": 1.99, "stable_charges": [1, -1], "further_charges_may_be_stable": true, "transition_levels": [{"charges": "+1/-1", "above_valence_band_eV": 1.9, "below_conduction_band_eV": 0.08}], "formation_energy_with_fermi_level_at_valence_band_top_eV": {"+1": -1.37, "-1": 2.44}, "formation_energy_with_fermi_level_in_mid_gap_eV": -0.37, "growth_for_these_energies": {"favours_the_defect": "most", "chemical_potentials_from_elements_at_0_K_eV": {"Cl": -1.74, "S": -0.76}, "in_equilibrium_with": ["elemental Bi", "solid BiSCl from the Materials Project"]}}, "structure": {"cell": {"a": 11.361, "b": 3.987, "c": 11.076}, "sites": [["Bi", "4c", 0.0133, 0.25, 0.1743], ["Bi", "4c", 0.3393, 0.25, 0.9672], ["S", "4c", 0.0491, 0.25, 0.6286], ["S", "4c", 0.2141, 0.25, 0.3067], ["S", "4c", 0.3784, 0.25, 0.5572]], "relaxed_in": "r²SCAN+rVV10", "starting_structure": "a measured one from the Crystallography Open Database"}, "ground_state": {"method": "r²SCAN+rVV10", "program": "our DFT code", "energy_above_hull_meV_per_atom": 0, "magnetic_order": "none"}, "notes_on_the_results": {"notes": ["Charges from +1 to −1 were calculated, in a supercell of 60 atoms whose images lie 11.1 Å apart. There, at one mean-value k-point, away from Γ, VASP relaxed twelve defect structures with PBEsol, and then, with r²SCAN+rVV10, the best at each charge that the defect held. A relaxation stops, often at its first step in the second functional, once it is predicted to gain under 4 meV more in the first or 8 meV in the second, and that gain is counted. One that runs out of steps may have up to 50 meV left. The size correction (after Kumagai and Oba) uses a static permittivity of 19 to 95 by axis. Of three sites it is on the one that is lowest at a charge of +1, by 0.05 and 0.23 eV in PBEsol. Its other charges were started only there, and on another site its levels may differ.", "Aligned by the mean electrostatic potential, HSE06's valence-band top lies 0.29 eV below r²SCAN+rVV10's, and its conduction-band bottom 0.09 eV above r²SCAN+rVV10's, whose gap is 1.60 eV with the supercell's settings. These values leave out spin–orbit coupling, which narrows the ground state's gap by 0.47 eV. Unless it is said below, a deep level stays put while those edges move, so its depth changes by that edge's shift.", "The level (+1/−1) takes more than one electron at once, but there the charge 0 lies 0.08 eV higher by a hydrogen-like estimate, so near that a negative U isn't shown.", "At a charge of +1, it has 4 Bi at 2.92 to 3.50 Å and 3 S at 3.37 to 3.53 Å, where S had 4 Bi at 2.71 to 3.41 Å and 3 S at 3.34 to 3.57 Å. At a charge of −1, it has 4 Bi at 2.89 to 3.44 Å and 1 S at 3.36 Å, where S had 4 Bi at 2.71 to 3.41 Å and 1 S at 3.34 Å, and 2 Bi atoms have moved 0.6 to 0.8 Å off their sites.", "At a charge of −1 each of the search's usual starting structures that settled in PBEsol left the extra electrons in its conduction band, which lies too low, or just below it, in an orbital that reaches far from the defect. In the perfect supercell, the best of nine other k-points puts the lowest empty level 0.35 eV higher than the usual one does. So four distorted starting structures were relaxed again at that k-point, whose total energies can't be set against the usual one's. The lowest structure that kept those electrons localised was relaxed in r²SCAN+rVV10 at the usual k-point, and kept them there too. Their orbital's largest share, 28%, is on one Bi. In that structure two Bi have closed up from 3.99 to 3.11 Å apart, and have 28% and 19% of the orbital.", "Cl₂ is taken as no richer than at 1000 K and 1 bar, and all else is at 0 K. With the Fermi level less than 1.37 eV above the valence-band top its energy is below zero, so it would form until it had pushed the Fermi level back.", "The level (+1/−1) lies so near the conduction-band bottom that the charge −1 may not be stable. Only the nearest neighbours are listed, so longer bonds may be left out.", "The remaining notes are on the crystal's structure and ground state.", "Only estimates put some other structures of this formula higher, so one may still be lower. They rest partly on a stored DFT result in ABINIT's r²SCAN, shifted by a fit to the scale of our DFT code's r²SCAN+rVV10, and partly on a structure that a learned potential relaxed, and DFT didn't."]}, "run_times": {"this_property": ["Our DFT code, r²SCAN single point, 2 runs (20 atoms): 8 s (20 k-points) and 15 s (90 k-points) on 4 vCPUs (AMD EPYC).", "Our DFT code, r²SCAN single point with band energies, 3 runs (20 atoms, 20 k-points): from 5 s (bands at 22 k-points) to 7 s (bands at 44 k-points) on 16 vCPUs (AMD EPYC), summing to 19 s.", "Our DFT code, r²SCAN single point with band energies, 3 runs (20 atoms): from 9 s (20 k-points, bands at 10 k-points) to 18 s (48 k-points, bands at 4 k-points) on 4 vCPUs (AMD EPYC), summing to 36 s.", "Our DFT code, HSE06 single point with band energies (20 atoms, 24 k-points, bands at 5 k-points): 73 s on 32 vCPUs (AMD EPYC).", "Our DFT code, r²SCAN DFPT Γ-point phonons, permittivity and Born charges with their ground state (20 atoms, 32 k-points, 108-point k-mesh for the density and further k-points of its own for the field's response): 1.8 min on 16 vCPUs (AMD EPYC).", "pydefect, finite-size charge corrections, 12 runs: 2 to 5 s each on 4 vCPUs, summing to 32 s.", "Its runs, timed or not, include those on the perfect crystal, and any on an element, but not those behind its hull of competing phases."]}}